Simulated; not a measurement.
{"property": "adsorption energy", "adsorbate": "C2H4", "adsorbate_name": "ethylene", "adsorbate_formula": "C2H4", "surface": "bare monoclinic HfO₂(-111)", "series": ["Adsorption of the C2 hydrocarbons on bare monoclinic HfO₂(-111), changing the order of the C–C bond", "Adsorption of C2H4 on bare oxides, changing the oxide", "Adsorption of C2H4 on monoclinic HfO₂(-111), changing how the surface is ended"], "definition": "The energy of the slab with one adsorbate, less those of the relaxed clean slab and the free adsorbate, so that a negative one means binding. It has no zero-point, thermal or spin–orbit term.", "method": "Plane-wave PAW DFT, with a dipole correction and Gaussian smearing of 0.01 eV, extrapolated to none. r²SCAN+rVV10 relaxed the slabs at a cutoff of 570 eV with the Γ point. rev-vdW-DF2, RPBE-D3, HSE06-D3 and ωB97M-V are self-consistent single points on those structures, at 510 eV (570 for ωB97M-V). D3 is the dftd3 library's, with zero damping for RPBE and Becke–Johnson damping for HSE06. The free adsorbate is in a box, at Γ. The DFT code's cutoffs are the middle of a smooth edge, and its single points have its search for lower electronic states. The slab's runs have no spin, and that with the adsorbate was tested for a magnetic state.", "slab": "The slab was cut from the bulk crystal, with 3 trilayers, of which the lowest is held. Its back is bare and relaxed. Its cell has 72 O and 36 Hf, and one adsorbate on one side, which is 0.76 per nm².", "search": "The learned potential PET-MAD with D3 proposed poses from 80 starts and 48 further moves. DFT took a few steps in 10 trials, and went on to relax 4. The search was for the whole molecule, and didn't look for its reactions, whose products may lie much lower. Starts were put in contact, so a barrier may lie between the gas and a structure here.", "known_errors": "Against 25 measured energies of small molecules on bare MgO, TiO₂ and ZnO, r²SCAN+rVV10 passed our check. It missed them by 0.12 eV on average (20% of their mean), always binding too strongly, and changes between like cases by 0.08 eV (23%). The other methods' errors in the energies were 9% in rev-vdW-DF2, 17% in RPBE-D3, 24% in HSE06-D3 and 19% in ωB97M-V. In 76 adsorptions of molecules on silicon and, less often, its oxide and nitride, mostly weak ones, the mean differences from our values corrected to CCSD(T) were 8% (0.05 eV) for r²SCAN+rVV10, 10% for rev-vdW-DF2, 12% for ωB97M-V, 15% for RPBE-D3 and 17% for HSE06-D3. In 70 random cases, two searches that were at least as thorough as this one differed by over 0.05 eV in five (by up to 1.2 eV, or about 50%), and in a sixth only one of them found a minimum with the molecule whole. So a lower structure is missed in a few per cent or more. In 25 cases, 1.3 to 2 times the area moved the energy by 0.02 eV on average (1%), and 0.19 at most. In 27 cases on nine crystalline faces, a slab half as thick again moved it by 0.01 eV on average (1%) and 0.08 at most, but on rutile TiO₂(110) the thickness moved it by up to 0.3 eV (12%).", "adsorption_energy_eV": {"r²SCAN+rVV10": -0.66, "rev-vdW-DF2": -0.53, "RPBE-D3": -0.53, "HSE06-D3": -0.68, "ωB97M-V": -0.69}, "agreement": "The 5 functionals agree on the sign. They span 0.16 eV, or 24% of r²SCAN+rVV10's value.", "log10_of_the_desorption_rate_per_s": {"about": "Only an estimate, which takes the binding energy for the barrier. Its prefactor of 1e15 per second is assumed, and could be off by two or three powers of ten. Each 0.1 eV of error in the energy is about another, and r²SCAN+rVV10 mostly binds too strongly, so the true rate is probably higher, and may lie outside the range. A reaction may come first.", "150 °C": {"r²SCAN+rVV10": 7, "range_over_the_functionals": [7, 9]}, "300 °C": {"r²SCAN+rVV10": 9, "range_over_the_functionals": [9, 10]}}, "in_r²SCAN+rVV10": {"geometry": {"about": "A bond here is a distance within 0.4 Å of the sum of two covalent radii, or 0.3 Å with H.", "binding": "2 of its C are each bonded to 1 Hf of the surface.", "bonds_to_the_surface": {"adsorbate C (which had bonds to 1 C and 2 H) to surface Hf (which had bonds to 6 O)": {"ang": [2.9, 2.9], "bond_index_ICOBI": [0.11, 0.1]}}, "height_of_its_lowest_C_over_the_outermost_O_ang": 1.62, "its_most_changed_bonds_free_and_adsorbed_ang": {"C–C": [[1.325, 1.334]], "C–H": [[1.083, 1.086], [1.084, 1.086], [1.084, 1.085], [1.083, 1.082]]}, "largest_move_in_the_slab_but_for_H_ang": {"Hf": 0.07}, "shortest_distance_to_its_periodic_images_ang": 8.99}, "parts_of_the_energy_eV": {"straining_the_slab": 0.08, "straining_the_adsorbate": 0.01, "joining_the_two_in_those_shapes": -0.75}, "rVV10's_term_within_the_whole_eV": -0.22, "bader_charges_e": {"net_on_the_adsorbate's_atoms": 0.04, "at_its_closest_bonds_before_and_after": {"adsorbate C (which had bonds to 1 C and 2 H)": [-0.03, -0.09], "surface Hf (which had bonds to 6 O)": [2.69, 2.69]}}, "dipole_of_the_free_adsorbate_debye": 0.0, "shift_of_the_vacuum_level_on_adsorption_eV": -0.26, "vibrations": {"about": "Harmonic and unscaled. The slab is fixed. Modes against the surface are rough, and those under 100 cm⁻¹ aren't listed.", "free_per_cm": [3224, 3194, 3133, 3119, 1683, 1470, 1380, 1245, 1078, 973, 967, 831], "adsorbed_per_cm": [3223, 3186, 3126, 3097, 1653, 1466, 1369, 1238, 1095, 1033, 1001, 825, 341, 205, 158, 114, 102], "change_of_zero_point_energy_on_adsorption_eV": 0.06}, "other_relaxed_structures": [{"binding": "1 of its C is bonded to 1 Hf of the surface.", "closest_bonds": ["adsorbate C (which had bonds to 1 C and 2 H) to surface Hf (which had bonds to 6 O), 2.91 Å"], "energy_from_the_same_zero_eV": -0.61}, {"binding": "Its C is near enough to the surface's Hf for a long or partial bond.", "closest_bonds": ["adsorbate C (which had bonds to 1 C and 2 H) to surface Hf (which had bonds to 6 O), 2.95 Å"], "energy_from_the_same_zero_eV": -0.58}], "structure": {"about": "In Å, from the slab's nearest atom, with z along the outward normal.", "cell_ang": [[11.87, 0.0, 0.0], [-4.945, 11.033, 0.0], [0.0, 0.0, 30.0]], "adsorbate": ["C -2.38 -3.08 1.81", "C -1.13 -2.66 1.62", "H -3.23 -2.41 1.69", "H -2.61 -4.09 2.12", "H -0.30 -3.33 1.78", "H -0.89 -1.64 1.33"], "nearest_atoms_of_the_slab": ["O 0.00 0.00 0.00", "O -2.73 -0.94 -0.54", "O -3.33 -4.63 -0.46", "O -0.10 -2.47 -1.18", "Hf -2.12 -3.05 -1.08", "O -0.88 -4.80 -0.93", "Hf -1.51 0.89 -0.91", "Hf 1.09 -0.80 -1.44", "Hf 1.02 -4.26 -1.45", "O -6.25 -3.67 0.00", "O -4.14 -2.58 -1.90", "Hf -4.58 -0.57 -1.44", "Hf -2.17 -6.48 -0.91"]}}, "orbital_levels_from_the_vacuum_eV": {"about": "A thin slab's edges differ from a thick crystal's, and may be those of either face. An empty level within 1.2 eV of the vacuum is left out.", "r²SCAN+rVV10": {"clean_slab_over_the_whole_zone": {"highest_filled": -6.84, "lowest_empty": -2.36}, "free_adsorbate": {"highest_filled": -6.95}, "clean_slab_on_the_mesh": {"highest_filled": -6.86, "lowest_empty": -2.3}, "with_the_adsorbate_on_the_mesh": {"highest_filled": -6.6, "lowest_empty": -2.09, "shares_of_those_on_the_adsorbate": [0.0, 0.21]}}, "HSE06": {"clean_slab_over_the_whole_zone": {"highest_filled": -7.52, "lowest_empty": -1.91}, "free_adsorbate": {"highest_filled": -7.51}, "with_the_adsorbate_on_the_mesh": {"highest_filled": -7.28, "lowest_empty": -1.64, "shares_of_those_on_the_adsorbate": [0.0, 0.22]}}}, "runs_below": "They are those on the slab with its adsorbate, and any that ran out of memory. The references' had like inputs, and are left out with their warnings. The first steps were stopped after six on purpose, which the DFT code can call a failure.", "run_times": ["search for poses with the learned potential PET-MAD-S 1.6.0 and D3 (114 atoms): 1,627 s on 16 vCPUs (AMD EPYC).", "r²SCAN+rVV10 first steps from several poses in the DFT code, 3 runs (114 atoms): 384 to 784 s each on 8 vCPUs (AMD EPYC).", "r²SCAN+rVV10 relaxation, 4 runs (114 atoms): 188 to 429 s each on 8 vCPUs (AMD EPYC).", "r²SCAN+rVV10 forces at displaced structures, for vibrations, in the DFT code (114 atoms): 2,436 s on 8 vCPUs (AMD EPYC).", "r²SCAN+rVV10 single point, 3 runs (114 atoms): 605 to 1,128 s each on 8 vCPUs (AMD EPYC, Intel Xeon).", "rev-vdW-DF2 and RPBE single points (114 atoms): 156 s on 8 vCPUs (Intel Xeon).", "HSE06 single point (114 atoms): 19 s on one H200.", "ωB97M-V single point (114 atoms): 37 s on one H200."]}